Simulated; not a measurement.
{"formula": "Sc2RhCuAl4", "space_group": "Amm2", "property": "orbital make-up of the electronic states", "method": {"name": "r²SCAN, with Löwdin's projections of the states", "program": "our DFT code", "known_error": "In our tests on 61 crystals, our DFT code and VASP agreed within 0.05 eV on a centre and 1 point on a share nine times in ten, but another choice of orbitals often changes a share by 10 to 60% of itself, and typically moves a centre by 0.1 eV, or by 0.3 for an early metal's d and 0.7 for a metal's p."}, "notes": ["Our DFT code projects the states on free atoms' orbitals, made orthogonal by Löwdin's method, and our own script averages over energy, so counts and shares are approximate.", "A shell's centre is the mean energy of the middle 80% of its filled states, over all its element's atoms, and its marks are the means around their 10% and 90% points. Its count includes its share of the bonds, so a formally empty shell has one too.", "Energies are from the Fermi level, and states are counted down to −12 eV, or −17 for Sc 3d and Al 3p. A shell may have gaps between its marks, so its centre is a mean and needn't be a level. Weight in a distant band can pull a mark far out, and the centre too.", "Densities of states are of both spins, and are converged to about 5%, except beside narrow peaks and in dips. Those at the Fermi level are averaged over about 0.1 eV, so beside a steep edge they take in its tail.", "The rest of the states lies in shells that aren't named, such as most elements' outer s, or in no orbital, as between the atoms. Most metals' empty p shells aren't projected on, so their neighbours' counts and shares take in part of that weight.", "The d shell of Sc is wide enough to take in part of the neighbours' states, so its weight in the filled states and at the Fermi level can be too high."], "values": {"filled_shells": {"Sc 3d": {"electrons_per_atom": 1.8, "centre_eV": -1.88, "lower_mark_eV": -5.2, "upper_mark_eV": -0.2}, "Rh 4d": {"electrons_per_atom": 8.5, "centre_eV": -3.01, "lower_mark_eV": -4.6, "upper_mark_eV": -1.4}, "Cu 3d": {"electrons_per_atom": 9.7, "centre_eV": -3.89, "lower_mark_eV": -4.6, "upper_mark_eV": -3.0}, "Al 3p": {"electrons_per_atom": 2.4, "centre_eV": -3.06, "lower_mark_eV": -6.7, "upper_mark_eV": -0.6}}, "states_at_the_fermi_level_per_eV_per_atom": 0.42, "mean_states_per_eV_per_atom_in_ranges_from_the_fermi_level": {"−1.5 to 0 eV": 0.55, "−0.3 to 0 eV": 0.52, "0 to 0.3 eV": 0.34, "0 to 1.5 eV": 0.47}, "shares_at_the_fermi_level_percent": {"Sc 3d": 45, "Al 3p": 33, "Rh 4d": 8, "Cu 3d": 2, "the rest": 12}, "states_at_the_fermi_level_per_eV_per_atom_of_its_element": {"Sc 3d": 0.76, "Rh 4d": 0.25, "Cu 3d": 0.071, "Al 3p": 0.28}}, "structure": {"cell": {"a": 6.745, "b": 4.085, "c": 9.656}, "sites": [["Sc", "2a", 0, 0, 0], ["Sc", "2b", 0.5, 0, 0.1412], ["Rh", "2a", 0, 0, 0.279], ["Cu", "2b", 0.5, 0, 0.8602], ["Al", "4c", 0.2005, 0, 0.7124], ["Al", "4c", 0.3038, 0, 0.4283]], "relaxed_in": "r²SCAN", "starting_structure": "a calculated one from the Open Quantum Materials Database"}, "ground_state": {"method": "r²SCAN", "program": "our DFT code", "energy_above_hull_meV_per_atom": 13, "magnetic_order": "none"}, "notes_on_the_results": {"notes": ["Within 1.5 eV of the Fermi level the density of states, per eV and atom and averaged over about 0.1 eV, is highest (0.94) at +1.20 eV. Within 1.5 eV of the Fermi level it is lowest (0.31) at +0.45 eV."]}, "run_times": {"this_property": ["Our DFT code, r²SCAN single point with density of states (8 atoms, 600 k-points, 3,240-point k-mesh for the density of states): 37 s on 16 vCPUs (AMD EPYC)."]}}